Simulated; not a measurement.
{"formula": "BaSb2F12", "space_group": "P-1", "property": "one free layer's structure and bands, and the energy to peel it off the crystal", "method": {"name": "r²SCAN+rVV10, with HSE06 for the gap that is marked so", "program": "dft", "known_error": "In our tests its exfoliation energies lay within the wide scatter of measurements for three crystals and 35% under the one measurement for a fourth, the gaps of 11 monolayers were on average a fifth narrower than tunnelling spectra give on a substrate (which itself narrows them), and the ionisation energies of three dichalcogenides were within 0.15 eV of the usual values on a substrate, so that with the narrow gaps their affinities came out 0.4 to 0.6 eV too large, while wide-gap BN's ionisation energy was 1.5 eV too small. Those tests were all without HSE06."}, "notes": ["Here k is in the reciprocal vectors of the layer's cell.", "The layer's other figures leave out spin–orbit coupling.", "The shortest contact between the crystal's layers is F–F.", "The layer was relaxed with about 14 Å of vacuum between its images, keeping its symmetry, and wasn't tested for distortions or unstable vibrations. Its cell is converged to about 0.3% by its stress, with any steps made between relaxations in fixed cells.", "The space group and the ground state are the bulk crystal's, as are the sizes of the errors in the later notes, though their warnings about the method hold for the layer too.", "The remaining notes are on the crystal's structure and ground state.", "The gap of a halide in r²SCAN+rVV10 is typically 25 to 35% too narrow, by our tests."], "caution": "Some of these results are doubtful; see the notes after them.", "values": {"exfoliation_energy_meV_per_Å2": 17.6, "exfoliation_energy_meV_per_atom": 28, "layer_band_gap_eV": 6.16, "layer_gap_is_direct": null, "layer_least_direct_gap_eV": 6.2, "layer_least_direct_gap_at": "Γ", "layer_band_gap_hse06_eV": 7.67, "layer_band_gap_with_spin_orbit_eV": 6.17, "layer_ionisation_energy_eV": 11.24, "layer_electron_affinity_eV": 5.08, "layer_magnetic_order": "none", "layer_thickness_between_outermost_nuclei_Å": 7.85, "layer_strain_when_freed_percent": {"least": -0.3, "greatest": -0.1}, "layer_spacing_in_the_crystal_Å": 8.65, "shortest_contact_between_layers_Å": 2.79}, "structure": {"free_layer": {"layer_group_in_its_standard_setting": "p-1", "cell": {"a": 4.908, "b": 4.911, "gamma": 97.01}, "columns": ["element", "x", "y", "height_Å"], "atoms": [["Ba", 0.0, 0.5, 0.0], ["Sb", 0.4308, 0.9203, -2.453], ["Sb", 0.5692, 0.0797, 2.453], ["F", 0.2877, 0.0806, -3.924], ["F", 0.7217, 0.7949, -3.355], ["F", 0.1997, 0.5815, -2.585], ["F", 0.6472, 0.2484, -1.897], ["F", 0.1417, 0.0229, -1.293], ["F", 0.5506, 0.7549, -0.816], ["F", 0.4494, 0.2451, 0.816], ["F", 0.8583, 0.9771, 1.293], ["F", 0.3528, 0.7516, 1.897], ["F", 0.8003, 0.4185, 2.585], ["F", 0.2783, 0.2051, 3.355], ["F", 0.7123, 0.9194, 3.924]], "relaxed_in": "r²SCAN+rVV10"}, "bulk_crystal": {"cell": {"a": 4.916, "b": 4.923, "c": 8.864, "alpha": 101.96, "beta": 91.98, "gamma": 96.95}, "sites": [["Ba", "1a", 0, 0, 0], ["Sb", "2i", 0.4023, 0.3105, 0.7181], ["F", "2i", 0.1253, 0.4637, 0.8501], ["F", "2i", 0.1724, 0.9656, 0.7027], ["F", "2i", 0.2405, 0.4017, 0.547], ["F", "2i", 0.3116, 0.8524, 0.3812], ["F", "2i", 0.3781, 0.336, 0.2176], ["F", "2i", 0.4593, 0.7797, 0.092]], "relaxed_in": "r²SCAN+rVV10", "starting_structure": "a calculated one from the Alexandria database"}}, "ground_state": {"method": "r²SCAN+rVV10", "program": "dft", "energy_above_hull_meV_per_atom": 0, "magnetic_order": "none"}, "notes_on_the_results": {"notes": ["The layer's gap comes out indirect, with its valence top at k = (0.5, −0.5) and its conduction bottom at Γ, but by under 0.1 eV, too little for the method to settle.", "In HSE06, by the DFT code, at the same positions and without spin–orbit coupling, the layer's gap is 7.67 eV, direct or nearly so. The crystal's gap in HSE06 is 7.38 eV.", "In the DFT code's r²SCAN+rVV10, the layer's gap is 6.17 eV with spin–orbit coupling and 6.16 eV without.", "The remaining notes are on the crystal's structure and ground state.", "The crystal's relaxation began in space group P1 with 15 atoms in the primitive cell, and ended within 0.03 Å of the higher symmetry of space group P-1."]}, "run_times": {"this_property": ["r²SCAN+rVV10 single point, 5 runs (15 atoms): from 6 s (100 k-points) to 16 s (25 k-points, cell with vacuum) on 16 vCPUs (AMD EPYC), summing to 46 s.", "r²SCAN+rVV10 single point (15 atoms, 16 k-points, cell with vacuum): 10 s on 4 vCPUs (AMD EPYC).", "r²SCAN+rVV10 relaxation in a fixed cell, 5 runs (15 atoms, 25 k-points, cell with vacuum): from 12 s to 16 s (both of those: 5 steps) on 16 vCPUs (AMD EPYC), summing to 71 s.", "r²SCAN+rVV10 single point with band energies, 4 runs (15 atoms, 25 k-points, cell with vacuum): from 15 s (bands at 28 k-points) to 39 s (bands at 87 k-points) on 16 vCPUs (AMD EPYC), summing to 93 s.", "HSE06 single point with band energies (15 atoms, 16 k-points, bands at 2 k-points, cell with vacuum): 25 s on 32 vCPUs (AMD EPYC).", "HSE06 single point with band energies (15 atoms, 24 k-points, bands at 3 k-points): 24 s on 16 vCPUs (AMD EPYC).", "r²SCAN+rVV10+SOC single point with band energies (15 atoms, 16 k-points, bands at 13 k-points, cell with vacuum): 44 s on 16 vCPUs (AMD EPYC).", "Together these used 88 vCPU-minutes."]}}